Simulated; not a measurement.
{"formula": "C4H20MnN4Te2", "space_group": "C2/c", "property": "electric field gradients and quadrupole couplings", "method": {"name": "r²SCAN+rVV10", "program": "dft", "known_error": "In our tests on 74 crystals, none a known magnet or with a U, 83 quadrupole couplings lay typically 10% from the measured ones, but small ones can be far off, and in four salts with nearly degenerate d orbitals Fe's Mössbauer splittings were mostly 1.6 to 3 times too large."}, "notes": ["The gradients are for atoms at rest. Vzz is the tensor's principal value of largest size. A coupling is the size of eQVzz/h, for the isotope's tabulated quadrupole moment Q (Stone, IAEA, INDC(NDS)-0833, 2021). A site's number counts its element's sites in the structure's order.", "Spin–orbit coupling is left out, which can move the gradients at and beside Te. In our tests it moved some heavy elements' by next to nothing, and Bi's in Bi₂Se₃ by over half.", "The gradients are those of the magnetic state, whose order, uneven filling of the orbitals or slight distortion can give a site a gradient or an asymmetry that the structure's symmetry forbids. Where it makes a site's atoms differ, the largest is given. An NQR line leaves out the hyperfine field of that order, which would split it.", "Our tests had no ²H, and no ¹⁴N in a molecule. Where water or a CH₃, NH₃ or NH₄ group turns, a measured coupling is an average, and can be far smaller.", "The remaining notes are on the crystal's structure and ground state.", "Without a U, the gap in r²SCAN+rVV10 of a compound with moments on an open d shell can be several times too narrow.", "r²SCAN+rVV10 can choose the wrong magnetic order, or give one to a crystal that really has none."], "values": {"sites": {"N1": {"Vzz_1e21_V_per_m2": -7.29, "asymmetry": 0.34, "isotope": "14N", "quadrupole_coupling_size_MHz": 3.6, "highest_NQR_line_MHz": 3.01}, "N2": {"Vzz_1e21_V_per_m2": -7.28, "asymmetry": 0.33, "isotope": "14N", "quadrupole_coupling_size_MHz": 3.6, "highest_NQR_line_MHz": 2.99}, "H1": {"Vzz_1e21_V_per_m2": 3.31, "asymmetry": 0.11, "isotope": "2H", "quadrupole_coupling_size_MHz": 0.229, "highest_NQR_line_MHz": 0.178}, "H2": {"Vzz_1e21_V_per_m2": 3.28, "asymmetry": 0.12, "isotope": "2H", "quadrupole_coupling_size_MHz": 0.227, "highest_NQR_line_MHz": 0.177}, "H3": {"Vzz_1e21_V_per_m2": 3.3, "asymmetry": 0.1, "isotope": "2H", "quadrupole_coupling_size_MHz": 0.228, "highest_NQR_line_MHz": 0.176}, "H4": {"Vzz_1e21_V_per_m2": 3.3, "asymmetry": 0.11, "isotope": "2H", "quadrupole_coupling_size_MHz": 0.228, "highest_NQR_line_MHz": 0.177}, "H5": {"Vzz_1e21_V_per_m2": 2.74, "asymmetry": 0.06, "isotope": "2H", "quadrupole_coupling_size_MHz": 0.189, "highest_NQR_line_MHz": 0.145}, "H6": {"Vzz_1e21_V_per_m2": 2.66, "asymmetry": 0.05, "isotope": "2H", "quadrupole_coupling_size_MHz": 0.184, "highest_NQR_line_MHz": 0.14}, "H7": {"Vzz_1e21_V_per_m2": 2.81, "asymmetry": 0.07, "isotope": "2H", "quadrupole_coupling_size_MHz": 0.194, "highest_NQR_line_MHz": 0.149}, "H8": {"Vzz_1e21_V_per_m2": 2.77, "asymmetry": 0.06, "isotope": "2H", "quadrupole_coupling_size_MHz": 0.192, "highest_NQR_line_MHz": 0.147}, "H9": {"Vzz_1e21_V_per_m2": 2.81, "asymmetry": 0.06, "isotope": "2H", "quadrupole_coupling_size_MHz": 0.194, "highest_NQR_line_MHz": 0.149}, "H10": {"Vzz_1e21_V_per_m2": 2.71, "asymmetry": 0.06, "isotope": "2H", "quadrupole_coupling_size_MHz": 0.187, "highest_NQR_line_MHz": 0.143}, "Mn": {"Vzz_1e21_V_per_m2": 5.05, "asymmetry": 0.13, "Vzz_axis": "at 88° to its shortest bond (to N)", "isotope": "55Mn", "quadrupole_coupling_size_MHz": 40.3, "highest_NQR_line_MHz": 12.1}, "C1": {"Vzz_1e21_V_per_m2": 2.58, "asymmetry": 0.08}, "C2": {"Vzz_1e21_V_per_m2": 2.64, "asymmetry": 0.08}, "Te": {"Vzz_1e21_V_per_m2": 82.3, "asymmetry": 0.08}}}, "structure": {"cell": {"a": 17.486, "b": 6.2, "c": 11.919, "beta": 109.7}, "sites": [["N", "8f", 0.0644, 0.2031, 0.4008], ["N", "8f", 0.106, 0.2377, 0.0497], ["H", "8f", 0.0333, 0.3439, 0.3727], ["H", "8f", 0.0585, 0.1161, 0.3253], ["H", "8f", 0.0802, 0.3783, 0.0643], ["H", "8f", 0.1159, 0.259, 0.9706], ["H", "8f", 0.1639, 0.2978, 0.5506], ["H", "8f", 0.1714, 0.3805, 0.4118], ["H", "8f", 0.1733, 0.2064, 0.2316], ["H", "8f", 0.1859, 0.1055, 0.4559], ["H", "8f", 0.2133, 0.0625, 0.1366], ["H", "8f", 0.2265, 0.3455, 0.1504], ["Mn", "4a", 0, 0, 0], ["C", "8f", 0.1512, 0.2509, 0.4577], ["C", "8f", 0.1843, 0.2131, 0.1469], ["Te", "8f", 0.0692, 0.2737, 0.7178]], "relaxed_in": "r²SCAN+rVV10", "starting_structure": "a calculated one from the Materials Project"}, "ground_state": {"method": "r²SCAN+rVV10", "program": "dft", "energy_above_hull_meV_per_atom": 59, "magnetic_order": "antiferromagnetic"}, "notes_on_the_results": {"notes": ["Among the atoms of Mn, Vzz lies along 2 different directions.", "By Löwdin's projections, Mn's d orbitals hold 5.27 electrons, and dxy + dx²−y² − (dxz + dyz)/2 − dz² is −0.01, with z along the axis of Vzz. These counts move charge from anions to cations, so they compare only between sites with like neighbours, and to about 0.03 electron. A positive imbalance makes Vzz more positive, but uneven p orbitals, which aren't counted, often outweigh it."]}, "run_times": {"this_property": ["r²SCAN+rVV10 single point with electric field gradients (62 atoms, 72 k-points, spin-polarised): 92 s on 16 vCPUs (AMD EPYC).", "r²SCAN+rVV10 single point (62 atoms, 72 k-points, spin-polarised): 1.9 min on 16 vCPUs (AMD EPYC).", "Together these used 55 vCPU-minutes."]}}